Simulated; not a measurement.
{"formula": "Ca2Sn2S5", "space_group": "Cmc2_1", "property": "orbital make-up of the electronic states", "method": {"name": "r²SCAN+rVV10, with Löwdin's projections of the states", "program": "our DFT code", "known_error": "In our tests on 61 crystals, our DFT code and VASP agreed within 0.05 eV on a centre and 1 point on a share nine times in ten, but another choice of orbitals often changes a share by 10 to 60% of itself, and typically moves a centre by 0.1 eV, or by 0.3 for an early metal's d and 0.7 for a metal's p."}, "notes": ["Our DFT code projects the states on free atoms' orbitals, made orthogonal by Löwdin's method, and our own script averages over energy, so counts and shares are approximate.", "A shell's centre is the mean energy of the middle 80% of its filled states, over all its element's atoms, and its marks are the means around their 10% and 90% points. Its count includes its share of the bonds, so a formally empty shell has one too.", "Energies are from the valence-band top, and states are counted down to −17 eV. A shell may have gaps between its marks, so its centre is a mean and needn't be a level. Weight in a distant band can pull a mark far out, and the centre too.", "The shares of the highest filled and the lowest empty state are means over any states that are degenerate with them. Those within 0.3 eV can differ, since a flatter band nearby can outweigh that state.", "The rest of the states lies in shells that aren't named, such as most elements' outer s, or in no orbital, as between the atoms. Most metals' empty p shells aren't projected on, so their neighbours' counts and shares take in part of that weight.", "The empty d shell of Ca is projected on for the shares, and not for the counts.", "The d shell of Ca is wide enough to take in part of the neighbours' states, so its weight in the filled states can be too high.", "These states are calculated without spin–orbit coupling, which would split Sn 5p.", "The remaining notes are on the crystal's structure and ground state.", "The gap in r²SCAN+rVV10 is typically 20 to 30% too narrow, by our tests."], "values": {"filled_shells": {"Sn 5s": {"electrons_per_atom": 1.5, "centre_eV": -6.57, "lower_mark_eV": -13.1, "upper_mark_eV": -0.8}, "Sn 5p": {"electrons_per_atom": 1.9, "centre_eV": null, "lower_mark_eV": null, "upper_mark_eV": -1.6}, "S 3p": {"electrons_per_atom": 4.9, "centre_eV": -2.43, "lower_mark_eV": -4.8, "upper_mark_eV": -1.0}}, "shares_within_0.3_eV_of_the_valence_band_top_percent": {"S 3p": 62, "Sn 5s": 20, "Sn 5p": 10, "Ca 3d": 4, "the rest": 4}, "shares_within_0.3_eV_of_the_conduction_band_bottom_percent": {"S 3p": 35, "Sn 5s": 28, "Sn 5p": 18, "Ca 3d": 3, "the rest": 15}, "shares_of_the_highest_filled_state_percent": {"S 3p": 63, "Sn 5s": 20, "Sn 5p": 10, "Ca 3d": 3, "the rest": 4}, "shares_of_the_lowest_empty_state_percent": {"S 3p": 32, "Sn 5s": 31, "Sn 5p": 18, "Ca 3d": 3, "the rest": 16}}, "structure": {"cell": {"a": 3.849, "b": 19.276, "c": 12.199}, "sites": [["Ca", "4a", 0, 0.1315, 0], ["Ca", "4a", 0, 0.1472, 0.3305], ["Sn", "4a", 0, 0.2021, 0.6144], ["Sn", "4a", 0, 0.4741, 0.2545], ["S", "4a", 0, 0.0064, 0.6316], ["S", "4a", 0, 0.2749, 0.9646], ["S", "4a", 0, 0.3326, 0.6599], ["S", "4a", 0, 0.3604, 0.3294], ["S", "4a", 0, 0.4493, 0.9035]], "relaxed_in": "r²SCAN+rVV10", "starting_structure": "a calculated one from the Open Quantum Materials Database"}, "ground_state": {"method": "r²SCAN+rVV10", "program": "our DFT code", "energy_above_hull_meV_per_atom": 108, "magnetic_order": "none"}, "notes_on_the_results": {"notes": ["Part of Sn 5p lies far down, among the s bands, which pull its lower mark down to −12.6 eV, and can pull its centre too, which comes out at −5.06 eV, so neither is given as a value."]}, "run_times": {"this_property": ["Our DFT code, r²SCAN+rVV10 single point with density of states, 2 runs (18 atoms, 147 k-points, 1,125-point k-mesh for the density of states): 2.1 to 2.2 min each on 16 vCPUs (AMD EPYC).", "Of these, the runs added for the analysis of the shells (methods run: r²SCAN+rVV10) used 36 vCPU-minutes.", "Of these, the runs added for the analysis of the band edges (methods run: r²SCAN+rVV10) used 34 vCPU-minutes.", "A calculation may also rest on runs that weren't added for it."]}}